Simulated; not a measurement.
{"formula": "W3Al4", "space_group": "I4/mmm", "property": "orbital make-up of the electronic states", "method": {"name": "r²SCAN, with Löwdin's projections of the states", "program": "our DFT code", "known_error": "In our tests on 61 crystals, our DFT code and VASP agreed within 0.05 eV on a centre and 1 point on a share nine times in ten, but another choice of orbitals often changes a share by 10 to 60% of itself, and typically moves a centre by 0.1 eV, or by 0.3 for an early metal's d and 0.7 for a metal's p."}, "notes": ["Our DFT code projects the states on free atoms' orbitals, made orthogonal by Löwdin's method, and our own script averages over energy, so counts and shares are approximate.", "A shell's centre is the mean energy of the middle 80% of its filled states, over all its element's atoms, and its marks are the means around their 10% and 90% points. Its count includes its share of the bonds, so a formally empty shell has one too.", "Energies are from the Fermi level, and states are counted down to −17 eV. A shell may have gaps between its marks, so its centre is a mean and needn't be a level. Weight in a distant band can pull a mark far out, and the centre too.", "Densities of states are of both spins, and are converged to about 5%, except beside narrow peaks and in dips. Those at the Fermi level are averaged over about 0.1 eV, so beside a steep edge they take in its tail.", "The rest of the states lies in shells that aren't named, such as most elements' outer s, or in no orbital, as between the atoms. Most metals' empty p shells aren't projected on, so their neighbours' counts and shares take in part of that weight.", "These states are calculated without spin–orbit coupling, which would split W 5d."], "structure": {"cell": {"a": 3.223, "c": 20.59}, "sites": [["W", "2a", 0, 0, 0], ["W", "4e", 0, 0, 0.2837], ["Al", "4e", 0, 0, 0.1435], ["Al", "4e", 0, 0, 0.4304]], "relaxed_in": "r²SCAN", "starting_structure": "a calculated one from the Alexandria database"}, "values": {"filled_shells": {"W 5d": {"electrons_per_atom": 5.2, "centre_eV": -2.25, "lower_mark_eV": -5.0, "upper_mark_eV": -0.5}, "Al 3p": {"electrons_per_atom": 2.2, "centre_eV": -3.65, "lower_mark_eV": -7.8, "upper_mark_eV": -0.7}}, "states_at_the_fermi_level_per_eV_per_atom": 0.57, "mean_states_per_eV_per_atom_in_ranges_from_the_fermi_level": {"−1.5 to 0 eV": 0.82, "−0.3 to 0 eV": 0.58, "0 to 0.3 eV": 0.61, "0 to 1.5 eV": 0.33}, "shares_at_the_fermi_level_percent": {"W 5d": 59, "Al 3p": 30, "the rest": 11}, "states_at_the_fermi_level_per_eV_per_atom_of_its_element": {"W 5d": 0.78, "Al 3p": 0.29}}, "ground_state": {"method": "r²SCAN", "program": "our DFT code", "energy_above_hull_meV_per_atom": 113, "magnetic_order": "none"}, "notes_on_the_results": {"notes": ["Within 1.5 eV of the Fermi level the density of states, per eV and atom and averaged over about 0.1 eV, is highest (1.12) at −1.10 eV. It stays above half of that from −2.18 to −0.18 eV, which reaches beyond those 1.5 eV. Within 1.5 eV of the Fermi level it is lowest (0.17) at +0.95 eV."]}, "run_times": {"this_property": ["Our DFT code, r²SCAN single point with density of states (7 atoms, 11×11×11 k-mesh, 21×21×21 k-mesh for the density of states): 15 s on 16 vCPUs (AMD EPYC)."]}}